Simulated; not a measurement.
{"formula": "Cu2ZnSiTe3S", "space_group": "Cm", "property": "point defect", "of": {"defect": "Cu vacancy"}, "method": {"name": "HSE06 supercell at one k-point, with the atoms held where r²SCAN left them after a search in PBEsol, and corrected for its size", "program": "VASP 6.6.1, with our DFT code for the band gap and the permittivities, and pydefect 0.10.1 for the correction", "known_error": "This sort of defect wasn't checked systematically, but donors' levels deeper than 0.1 eV were 0.3 eV from measured ones on average, and anion vacancies' 0.5 eV."}, "notes": ["Charges from +1 to −1 were calculated, in a supercell of 48 atoms whose images lie 10.8 Å apart. There, at one mean-value k-point, away from Γ, VASP relaxed six defect structures with PBEsol, and then, with r²SCAN, the best at each charge that the defect held. A relaxation stops, often at its first step in the second functional, once it is predicted to gain under 4 meV more in the first or 8 meV in the second, and that gain is counted. One that runs out of steps may have up to 50 meV left. The size correction (after Kumagai and Oba) uses a static permittivity of 11.8 to 12.3 by axis.", "A shallow level's depth isn't the hybrid's own, since the model takes its mass and permittivity from the study in r²SCAN.", "The remaining notes are on the crystal's structure and ground state.", "r²SCAN puts Cu's and Ag's filled d levels too high, so such a compound's gap is typically 0.6 to 1.1 eV too narrow, and can close."], "caution": "Some of these results are doubtful; see the notes after them.", "structure": {"cell": {"a": 8.15, "b": 8.236, "c": 7.008, "beta": 124.71}, "sites": [["Cu", "4b", 0, 0.2234, 0], ["Zn", "2a", 0.4683, 0, 0.4627], ["Si", "2a", 0.0046, 0, 0.4626], ["Te", "2a", 0.6222, 0, 0.2084], ["Te", "4b", 0.12, 0.2422, 0.7334], ["S", "2a", 0.1074, 0, 0.2331]], "relaxed_in": "r²SCAN", "starting_structure": "a calculated one from the Open Quantum Materials Database"}, "values": {"host_band_gap_eV": 1.11, "stable_charges": [0, -1], "transition_levels": [{"charges": "0/-1", "above_valence_band_eV": 0.03, "below_conduction_band_eV": 1.07, "kind": "shallow acceptor"}]}, "ground_state": {"method": "r²SCAN", "program": "our DFT code", "energy_above_hull_meV_per_atom": 48, "magnetic_order": "none"}, "notes_on_the_results": {"notes": ["VASP then ran HSE06 on two of the defect's structures and on the perfect cell, with the atoms held. Those are the states that were stable in r²SCAN or might become so, and the hybrid hasn't tested any other charge. The valence-band top is the perfect cell's highest level, moved by r²SCAN's step from its k-point to the true top, and the gap of 1.1 eV is HSE06's by our DFT code. These values leave out spin–orbit coupling, which narrows the ground state's gap by 0.06 eV.", "As the Fermi level rises through the gap, the defect's charge goes from 0 to −1. (0/−1) is shallow: no deeper state of its hole was found, and a hydrogen-like model with a calculated band mass of 0.35 free-electron masses binds it by roughly 0.033 eV. No positive state was found to be stable in the gap.", "Counting from the valence-band top, the study from r²SCAN's energies, in the same gap, has (0/−1) shallow, about 0.033 eV from the valence-band top by a hydrogen-like model.", "At a charge of −1, its nearest S (at first 2.28 Å away) moves by under 0.05 Å on average, and its 3 nearest Te (at first 2.57 Å away) move about 0.1 Å inwards.", "In HSE06 some of the charge is in a band at a charge of 0, so that state is left out.", "These further numbers aren't settled. A state at a charge of 0 isn't counted, since some of the charge is in a band. If it is counted, then by HSE06's own states, at 0 and −1, (0/−1) lies 0.08 eV inside the valence band. The energy of so spread a hole depends on the cell. At its one k-point, the perfect crystal's highest filled level lies 0.31 eV below the valence-band top, and the hole gains up to 0.11 eV by exchange with itself."]}, "run_times": {"this_property": ["Our DFT code, r²SCAN single point (8 atoms, 60 k-points): 8 s on 4 vCPUs (Intel Xeon 6975P-C).", "Our DFT code, HSE06 single point with band energies (8 atoms, 75 k-points, bands at 3 k-points): 1.8 min on 16 vCPUs (AMD EPYC).", "Our DFT code, r²SCAN single point with band energies (8 atoms, 100 k-points, bands at 4 k-points): 17 s on 4 vCPUs (Intel Xeon Platinum 8488C).", "Our DFT code, r²SCAN DFPT Γ-point phonons, permittivity and Born charges with their ground state (8 atoms, 200 k-points, further k-points of its own for the field's response): 2.2 min on 16 vCPUs (AMD EPYC).", "pydefect, finite-size charge corrections, 6 runs: 2 to 3 s each on 4 vCPUs, summing to 14 s.", "Its runs, timed or not, include those on the perfect crystal, and the semilocal search for the defect's structures."]}}